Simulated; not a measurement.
{"formula": "Mn2Ga2S5", "space_group": "P-3m1", "property": "electronic permittivity and Born charges", "method": {"name": "HSE06 perturbation theory, with the ions held, on the structure from r²SCAN+rVV10, in its magnetic order and averaged over that order's domains", "program": "dft", "known_error": "In our tests of HSE06 on 15 magnetic insulators, beside four in which it gave no value or didn't finish, the electronic permittivity was typically 6% from the measured one, and no crystal's mean error was much over 10%, except in two compounds of Eu, whose values were 20 and 51% too high, but no tested crystal was made of layers or chains."}, "notes": ["The structure's stability wasn't tested in HSE06.", "The remaining notes are on the crystal's structure and ground state.", "Without a U, the gap in r²SCAN+rVV10 of a compound with moments on an open d shell can be several times too narrow.", "r²SCAN+rVV10 can choose the wrong magnetic order, or give one to a crystal that really has none."], "caution": "Some of these results are doubtful; see the notes after them.", "values": {"electronic_permittivity": null, "refractive_index": null, "principal_refractive_indices": null, "birefringence": null, "reflectance_below_the_gap": null, "electronic_polarisability_Å3_per_formula_unit": null, "electronic_permittivity_tensor": null, "born_charges_e": null}, "structure": {"cell": {"a": 3.671, "c": 15.217}, "sites": [["Mn", "2d", "1/3", "2/3", 0.0985], ["Ga", "2d", "1/3", "2/3", 0.6698], ["S", "1a", 0, 0, 0], ["S", "2d", "1/3", "2/3", 0.3958], ["S", "2d", "1/3", "2/3", 0.8136]], "relaxed_in": "r²SCAN+rVV10", "starting_structure": "a calculated one from the Materials Project"}, "ground_state": {"method": "r²SCAN+rVV10", "program": "dft", "energy_above_hull_meV_per_atom": 14, "magnetic_order": "antiferromagnetic"}, "notes_on_the_results": {"notes": ["The numbers that follow are only as calculated, and are too unsure to count as results. The response to a field didn't converge with the k-points of our usual mesh, and a run on a finer one gave no result.", "Electronic permittivity ε∞, with the ions held: 5.92 in the plane of a and b and 5.58 along c, with a mean of 5.81. Well below the gap and above the vibrations, the mean gives a refractive index of 2.410, and the birefringence is 0.071, with the lower index for a field along c.", "Born charges in e, as means over directions: Mn +2.30 (principal values +1.89, +2.50 and +2.50), Ga +2.60, S1 −2.46 (principal values −2.67, −2.67 and −2.03), S2 −1.95 (principal values −2.35, −2.35 and −1.13), S3 −1.72 (principal values −2.08, −1.54 and −1.54).", "Where the gap without exact exchange is narrow or closed, as it is here, HSE06's electronic permittivity can be far off.", "The remaining notes are on the crystal's structure and ground state.", "In its magnetic order, a distortion shifts atoms by up to 0.03 Å, which is averaged out in the structure that is given."]}, "run_times": {"this_property": ["HSE06 single point (18 atoms, 36 k-points, spin-polarised): 45 s on 16 vCPUs (AMD EPYC).", "HSE06 DFPT permittivity and Born charges with their ground state (18 atoms, 36 k-points, spin-polarised): 40 min on 32 vCPUs (AMD EPYC).", "PBEsol+U single point (18 atoms, 36 k-points, spin-polarised): 9 s on 4 vCPUs (AMD EPYC).", "PBEsol+U single point (18 atoms, 100 k-points, spin-polarised): 12 s on 16 vCPUs (AMD EPYC).", "PBEsol+U single point with band energies, 2 runs (18 atoms, 100 k-points, spin-polarised): 21 s (bands at 21 k-points) and 30 s (bands at 147 k-points) on 16 vCPUs (AMD EPYC).", "HSE06 DFPT permittivity and Born charges with their ground state, unfinished (18 atoms, 100 k-points, spin-polarised): 10 h on 32 vCPUs (AMD EPYC).", "Together these used 357 vCPU-hours."]}}